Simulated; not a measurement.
{"formula": "Ca2PuO4", "space_group": "Pbam", "property": "orbital make-up of the electronic states", "method": {"name": "r²SCAN+U (U = 1 eV on Pu), with Löwdin's projections of the states", "program": "dft", "known_error": "We haven't tested it with a U on an f shell, and without a U another choice of orbitals often changes a share by 10 to 60% of itself, and typically moves a centre by 0.1 eV, or by 0.3 for an early metal's d and 0.7 for a metal's p."}, "notes": ["The DFT code projects the states on free atoms' orbitals, made orthogonal by Löwdin's method, and our own script averages over energy, so counts and shares are approximate.", "A shell's centre is the mean energy of the middle 80% of its filled states, over all its element's atoms, and its marks are the means around their 10% and 90% points. Its count includes its share of the bonds, so a formally empty shell has one too.", "What a shell has below the lowest energy that is counted, as in the 2s bands of N, O and F, is left out, so its count can be short.", "Energies are from the valence-band top, and states are counted down to −12 eV. A shell may have gaps between its marks, so its centre is a mean and needn't be a level. Weight in a distant band can pull a mark far out, and the centre too.", "The U lowers the filled states of the shell that it acts on and raises the empty ones, so these figures depend on its size.", "In reality the 5f states of Pu are much changed by spin–orbit coupling and by correlation, which are left out, so their figures are only a rough guide.", "The shares of the highest filled and the lowest empty state are means over any states that are degenerate with them. Those within 0.3 eV can differ, since a flatter band nearby can outweigh that state.", "The rest of the states lies in shells that aren't named, such as most elements' outer s, or in no orbital, as between the atoms. Most metals' empty p shells aren't projected on, so their neighbours' counts and shares take in part of that weight.", "The empty d shell of Ca is projected on for the shares, and not for the counts.", "The d shells of Ca and Pu are wide enough to take in part of the neighbours' states, so their weight in the filled states can be too high.", "The remaining notes are on the crystal's structure and ground state.", "r²SCAN+U can choose the wrong magnetic order, or give one to a crystal that really has none."], "caution": "The crystal's structure or ground state is in some doubt; see the notes after the results.", "structure": {"cell": {"a": 5.804, "b": 9.904, "c": 3.49}, "sites": [["Ca", "4g", 0.0612, 0.3213, 0], ["Pu", "2b", 0, 0, 0.5], ["O", "4g", 0.2399, 0.0413, 0], ["O", "4h", 0.1518, 0.798, 0.5]], "relaxed_in": "r²SCAN+U (U = 1 eV on Pu)", "starting_structure": "a calculated one from the Alexandria database"}, "values": {"filled_shells": {"Pu 6d": {"electrons_per_atom": 1.5, "centre_eV": -3.59, "lower_mark_eV": -4.3, "upper_mark_eV": -2.5}, "Pu 5f": {"electrons_per_atom": 4.8, "centre_eV": -1.14, "lower_mark_eV": -3.0, "upper_mark_eV": -0.1}, "O 2p": {"electrons_per_atom": 5.0, "centre_eV": -2.78, "lower_mark_eV": -3.9, "upper_mark_eV": -1.5}}, "shares_within_0.3_eV_of_the_valence_band_top_percent": {"Pu 5f": 72, "O 2p": 25, "Ca 3d": 1, "the rest": 2}, "shares_within_0.3_eV_of_the_conduction_band_bottom_percent": {"Pu 5f": 83, "O 2p": 11, "Ca 3d": 3, "Pu 6d": 1, "the rest": 3}, "shares_of_the_highest_filled_state_percent": {"Pu 5f": 71, "O 2p": 26, "Ca 3d": 1, "the rest": 2}, "shares_of_the_lowest_empty_state_percent": {"Pu 5f": 83, "O 2p": 10, "Ca 3d": 5, "the rest": 3}}, "ground_state": {"method": "r²SCAN+U", "program": "dft", "energy_above_hull_meV_per_atom": 40, "magnetic_order": "antiferromagnetic"}, "notes_on_the_results": {"notes": ["The remaining notes are on the crystal's structure and ground state.", "The ground state's moments on plutonium are the spins alone, without the orbital moments that spin–orbit coupling brings. The real moments on plutonium, and their order, may be quite different, or they may vanish.", "The electrons with a U may settle in several states, and this is the lowest that a search found in this cell."]}, "run_times": {"this_property": ["r²SCAN+U single point with density of states, 2 runs (28 atoms, 75 k-points, 600-point k-mesh for the density of states, spin-polarised): 3.7 to 4.3 min each on 16 vCPUs (Intel Xeon).", "Of these, the runs added for the analysis of the shells (methods run: r²SCAN+U) used 70 vCPU-minutes.", "Of these, the runs added for the analysis of the band edges (methods run: r²SCAN+U) used 59 vCPU-minutes.", "A calculation may also rest on runs that weren't added for it."]}}